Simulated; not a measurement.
{"formula": "C4H7N8NaO3", "space_group": "P-1", "property": "Seebeck coefficient against doping and temperature", "of": {"carriers": "holes"}, "method": {"name": "Boltzmann equation at a constant relaxation time, on r²SCAN's bands with spin–orbit coupling and without rVV10", "program": "The DFT code and BoltzTraP2 26.3.1", "known_error": "In our only tests with gaps over 1 eV in r²SCAN, on three oxides and TiCoSb, whose gaps reach 2.2 eV, it fell short of all 14 measured coefficients, typically by a third. Our checks add no k-points between the lines that a note describes, so a value can occasionally be off by several times what they show, above all where many bands cross near an edge, as in a supercell."}, "notes": ["Each mass is that of one parabolic band with as many holes and the same conductivity or Seebeck coefficient.", "While one sign of carrier conducts, the coefficient depends on how the relaxation time changes with energy, and not on its length. The second set of values has scattering in proportion to the density of states, which in doped crystals missed measurements by more, nearly always falling short, and sometimes had the wrong sign.", "The highest power factor is sought among the dopings of 10¹⁷ to 10²¹ per cm³ that give the coefficient the carriers' own sign, and leave the Fermi level within 0.5 eV of the gap.", "Doping only moves the Fermi level in the static crystal's bands, which is crude at 10²¹ per cm³. Phonon drag and polarons are left out, and whether the crystal can be so doped or so heated isn't calculated.", "The remaining notes are on the crystal's structure and ground state.", "The gap in r²SCAN+rVV10 is typically 20 to 30% too narrow, by our tests."], "caution": "Some of these results are doubtful; see the notes after them.", "structure": {"cell": {"a": 6.288, "b": 7.208, "c": 10.419, "alpha": 109.17, "beta": 101.6, "gamma": 94.66}, "sites": [["Na", "2i", 0.0627, 0.1878, 0.438], ["C", "2i", 0.1807, 0.7347, 0.8356], ["C", "2i", 0.1904, 0.9535, 0.8798], ["C", "2i", 0.2152, 0.6046, 0.9089], ["C", "2i", 0.2837, 0.6306, 0.055], ["O", "2i", 0.1288, 0.0288, 0.7886], ["O", "2i", 0.2497, 0.9505, 0.5161], ["O", "2i", 0.3859, 0.2798, 0.3811], ["N", "2i", 0.1106, 0.4353, 0.681], ["N", "2i", 0.1176, 0.6225, 0.6969], ["N", "2i", 0.168, 0.4224, 0.8081], ["N", "2i", 0.2625, 0.0605, 0.0144], ["N", "2i", 0.2888, 0.4797, 0.1035], ["N", "2i", 0.3512, 0.805, 0.1599], ["N", "2i", 0.3607, 0.5642, 0.241], ["N", "2i", 0.398, 0.759, 0.2747], ["H", "2i", 0.1654, 0.2811, 0.8162], ["H", "2i", 0.2648, 0.2114, 0.0447], ["H", "2i", 0.3096, 0.892, 0.4347], ["H", "2i", 0.3091, -0.0032, 0.0881], ["H", "2i", 0.3938, 0.391, 0.3472], ["H", "2i", 0.3689, 0.0471, 0.5878], ["H", "2i", 0.5355, 0.2569, 0.4044]], "relaxed_in": "r²SCAN+rVV10", "starting_structure": "a measured one from the Crystallography Open Database"}, "values": {"net_doping_per_cm3": [1e+18, 1e+19, 1e+20, 1e+21], "seebeck_coefficient_microvolt_per_K": {"300 K": [715, 516, 318, 120], "600 K": [761, 562, 364, 163], "900 K": [786, 588, 389, 189]}, "seebeck_coefficient_with_scattering_by_density_of_states_microvolt_per_K": {"300 K": [717, 519, 322, 137], "600 K": [773, 575, 376, 177], "900 K": [796, 598, 399, 198]}, "seebeck_coefficient_by_axis_microvolt_per_K": {"best conducting": {"300 K": [726, 528, 329, 129], "600 K": [768, 569, 370, 168], "900 K": [788, 590, 391, 189]}, "second": {"300 K": [660, 462, 262, 43], "600 K": [705, 506, 307, 106], "900 K": [777, 579, 382, 204]}, "third": {"300 K": [638, 440, 240, 29], "600 K": [688, 489, 290, 86], "900 K": [735, 537, 338, 147]}}, "conductivity_over_relaxation_time_1e18_per_ohm_m_s": {"300 K": [0.0029, 0.029, 0.28, 2.5], "600 K": [0.0022, 0.022, 0.22, 2.0], "900 K": [0.0019, 0.018, 0.18, 1.7]}, "conductivity_over_relaxation_time_by_axis_1e18_per_ohm_m_s": {"best conducting": {"300 K": [0.0072, 0.072, 0.71, 6.7], "600 K": [0.006, 0.06, 0.6, 5.6], "900 K": [0.0051, 0.051, 0.51, 4.7]}, "second": {"300 K": [0.0011, 0.011, 0.1, 0.61], "600 K": [0.00053, 0.0053, 0.051, 0.36], "900 K": [0.00037, 0.0037, 0.036, 0.3]}, "third": {"300 K": [0.0003, 0.003, 0.028, 0.14], "600 K": [0.00013, 0.0013, 0.012, 0.079], "900 K": [7.8e-05, 0.00077, 0.0075, 0.057]}}, "fermi_level_below_the_valence_band_top_eV": {"300 K": [-0.16, -0.1, -0.04, 0.03], "600 K": [-0.37, -0.25, -0.13, 0.01], "900 K": [-0.59, -0.41, -0.23, -0.03]}, "conductivity_mass_in_electron_masses": {"300 K": [9.8, 9.9, 10, 11], "600 K": [13, 13, 13, 14], "900 K": [15, 15, 15, 17]}, "seebeck_mass_in_electron_masses": {"300 K": [5.6, 5.5, 5.5, 4.5], "600 K": [4.0, 4.0, 3.9, 3.5], "900 K": [3.2, 3.2, 3.2, 2.9]}, "highest_power_factor_over_relaxation_time_1e10_W_per_m_K2_s": {"300 K": 4.3, "600 K": 5.5, "900 K": 6.1}, "doping_at_that_power_factor_per_cm3": {"300 K": 5e+20, "600 K": 7e+20, "900 K": 1e+21}, "seebeck_coefficient_at_that_power_factor_microvolt_per_K": {"300 K": 186, "600 K": 190, "900 K": 192}, "gap_of_these_bands_eV": 3.8}, "ground_state": {"method": "r²SCAN+rVV10", "program": "dft", "energy_above_hull_meV_per_atom": 183, "magnetic_order": "none"}, "notes_on_the_results": {"notes": ["The holes are so heavy that they may hop rather than move in bands, which the calculation assumes.", "The bands have a gap of 3.80 eV, against a gap of 3.80 eV without spin–orbit coupling.", "Within 0.3 eV of their top, the valence bands have maxima at Γ (one valley), at the zone-boundary point k = (0, 0.5, −0.5) (one valley, 0.15 eV lower) and at the zone-boundary point k = (0.5, 0.5, −0.5) (one valley, 0.29 eV lower). Here k is in the reciprocal axes of the conventional cell. Valleys with a barrier of under 15 meV between them count as one. Where two bands cross, the interpolation can make the crossing look like a valley.", "The sums count the calculated bands' states within 1.2 eV of the band edges, with BoltzTraP2's limit on the Fermi function's argument (fd._FD_XMAX) set to 60. For the second set, our script finds the mean squared velocity at each energy in bins of 0.005 meV, on up to eight randomly shifted k-meshes.", "BoltzTraP2 interpolated the bands from 868 k-points that symmetry leaves distinct, and misses further points near the edges by about 1 meV. The crystal's lattice planes lie up to 9.5 Å apart, so each k-point near a band edge was put on a line of 16 across the zone, at right angles to those planes. As a check, the sums were repeated with lines of half as many, and with a Fourier series that is smoother from one line to the next, each time with other random shifts. That changes the given tables of Seebeck coefficients and conductivities by 1% or less, with a coefficient's size taken as at least 86 μV/K and at most 500.", "The values without an axis are for grains of all orientations side by side. In so low a symmetry the axes are the conductivity's principal ones, which are found anew at each doping and temperature. It can conduct under 5% as well along the third as it does at best, so the coefficient there is of little use.", "The remaining notes are on the crystal's structure and ground state.", "The crystal's relaxation moved far from the starting structure.", "Its volume ends 9% smaller and its cell's a ends 7% shorter than in the measured structure from which it began. The calculation leaves out thermal and zero-point expansion."]}, "run_times": {"this_property": ["r²SCAN single point, 2 runs (46 atoms): 9 s (24 k-points) and 21 s (96 k-points) on 16 vCPUs (AMD EPYC).", "r²SCAN single point with band energies, 3 runs (46 atoms, 24 k-points): from 11 s (bands at 30 k-points) to 22 s (bands at 104 k-points) on 16 vCPUs (AMD EPYC), summing to 45 s.", "r²SCAN+SOC single point with band energies, 2 runs (46 atoms, 24 k-points): 91 s (bands at 52 k-points) and 94 s (bands at 136 k-points) on 16 vCPUs (Intel Xeon).", "r²SCAN+SOC single point with band energies, 4 runs (46 atoms, 24 k-points): from 2.3 min to 3.1 min (both of those: bands at 181 k-points) on 16 vCPUs (Intel Xeon), summing to 10 min.", "BoltzTraP2, band interpolation and Boltzmann transport, 3 runs (46 atoms, 18 bands): from 29 s (436 irreducible k-points) to 43 s (868 irreducible k-points) on 4 vCPUs (AMD EPYC), summing to 1.8 min.", "BoltzTraP2, band interpolation and search for valleys (46 atoms, 18 bands, 148 irreducible k-points): 3 s on 4 vCPUs (Intel Xeon).", "Together these used 4.0 vCPU-hours."]}}